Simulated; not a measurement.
{"formula": "Rb4TiO4", "space_group": "P-1", "property": "refractive index and optical absorption", "method": {"name": "r²SCAN by independent particles, moved to HSE06's gap, without excitons, local fields, phonons or spin–orbit coupling", "program": "dft", "known_error": "In our tests on 54 crystals with direct gaps over 1.2 eV, it missed the refractive index measured below the gap by 3% on average, while Abbe numbers were about a quarter too high, and absorption near the edge was often only half the measured."}, "notes": ["The onsets share the error of HSE06's gap. In our tests on 35 oxides of early transition metals to which it gave over 4 eV, HSE06's gap was always wider than the measured one, mostly an edge of absorption, by 1.0 eV on average.", "The remaining notes are on the crystal's structure and ground state.", "In a wide-gap oxide of Ti, V, Nb, Ta, Mo or W, the gap in r²SCAN is typically 0 to 15% below the measured edge of absorption, by our tests."], "values": {"refractive_index_at_long_wavelengths": 1.7, "electronic_permittivity": 2.9, "refractive_index_at_589_nm": 1.73, "refractive_index_at_589_nm_by_polarisation": {"at 26° from c": 1.72, "at 6° from b": 1.73, "at 32° from a": 1.74}, "birefringence_at_long_wavelengths": 0.015, "birefringence_at_589_nm": 0.015, "abbe_number": 36, "onset_of_direct_absorption_at_1_per_μm_eV": 5.2, "onset_above_band_gap_eV": 0.89, "onset_of_direct_absorption_at_10_per_μm_eV": 6.11, "direct_absorption_at_589_nm_per_μm": 0, "efficiency_of_an_ideal_solar_cell_0.5_μm_thick_by_direct_absorption_percent": 0.0}, "structure": {"cell": {"a": 6.692, "b": 6.737, "c": 9.86, "alpha": 72.07, "beta": 79.43, "gamma": 66.09}, "sites": [["Rb", "2i", 0.2165, 0.4647, 0.1251], ["Rb", "2i", 0.2439, 0.2675, 0.5353], ["Rb", "2i", 0.2491, 0.9116, 0.3437], ["Rb", "2i", 0.2792, 0.007, 0.9395], ["Ti", "2i", 0.2662, 0.6571, 0.7477], ["O", "2i", 0.0522, 0.7911, 0.8722], ["O", "2i", 0.1207, 0.6685, 0.6035], ["O", "2i", 0.431, 0.3682, 0.8419], ["O", "2i", 0.4419, 0.8224, 0.6865]], "relaxed_in": "r²SCAN", "starting_structure": "a calculated one from the Materials Project"}, "ground_state": {"method": "r²SCAN", "program": "dft", "energy_above_hull_meV_per_atom": 0, "magnetic_order": "none"}, "notes_on_the_results": {"notes": ["Every transition is moved up by 0.88 eV, which makes the least direct gap 4.41 eV, as in HSE06. The band gap in HSE06 is 4.31 eV, and without phonons nothing is absorbed between the two.", "The transition across r²SCAN's least direct gap, at Γ, is forbidden or nearly so: its Kane energy 2|p|²/m is under 0.01 eV. The first transition at that point whose mean Kane energy is 1 eV or more lies 1.57 eV higher.", "Direct absorption that is under 1 per μm, but can still matter in a thick piece, begins at the least direct gap of 4.41 eV.", "Some polarisation reaches 1 per μm at 5.17 eV, and at 5.25 eV all of them do, a spread of 0.08 eV. The first polarisation lies at 34° from a and the last at 54° from a, 86° apart.", "Up to 11 eV, the mean ε₂, smoothed by 0.1 eV, has peaks of 3.5 at 6.6 eV and 4.0 at 8.3 eV."]}, "run_times": {"this_property": ["HSE06 single point with band energies (18 atoms, 18 k-points, bands at 6 k-points): 40 s on 16 vCPUs (AMD EPYC).", "r²SCAN single point with independent-particle optics (18 atoms, 60 k-points, 155 bands, k·p interpolation between the k-points): 51 s on 16 vCPUs (Intel Xeon).", "r²SCAN single point with independent-particle optics (18 atoms, 60 k-points, 1 k-point for the optics, 48 empty bands): 13 s on 16 vCPUs (AMD EPYC).", "Together these used 28 vCPU-minutes."]}}